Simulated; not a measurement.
{"formula": "FeTi2O5", "space_group": "Cmcm", "property": "lattice thermal conductivity", "of": {"temperature_K": 600}, "method": {"name": "the phonons' Boltzmann equation with three-phonon, four-phonon and isotope scattering but none by spins, and wave-like tunnelling between branches, on forces from r²SCAN+U", "program": "The DFT code, phono3py 4.13 and FourPhonon 1.3, with our own scripts for the force constants", "known_error": "In our test of r²SCAN near 300 K on 7 crystals with such strongly damped phonons, it was typically a factor of 1.4 from the measured value, and mostly too low. None of those was a metal or a magnet, or held hydrogen."}, "notes": ["The crystal is taken as perfectly ordered, and any mixing of its elements on one kind of site, as in a solid solution, would usually lower the conductivity, and greatly if their masses differ widely.", "The conductivity is a mean over directions, for the perfect lattice as it is at 0 K, whether or not that survives to this temperature.", "The force constants were fitted to the forces in 46 randomly displaced supercells, with Born charges found by perturbation theory with PBEsol+U, on the crystal as relaxed in that, with a U of 3.5 eV on Fe.", "The strongest bonds set the cubic forces' share, which says little of a loosely held atom.", "The carriers' medians are weighted by the heat that each mode carries, and that of the free path needn't be the product of the other two. These medians follow whichever modes still carry the heat, so more scattering can raise them.", "Branches are counted from the lowest at each wavevector.", "The phonons' mesh has 550 wavevectors, and a listed mode's share of the heat is that of all its equivalent wavevectors together. The modes nearest Γ also stand for the longer waves that the mesh misses, so their shares, and those of the lowest frequencies, depend on the mesh. The four-phonon rates are sampled at random, so the lifetime and share of a mode that is scattered mostly that way can be far off.", "Tunnelling between branches is in the conductivity, and is left out of the shares of the heat and of the medians.", "The grains' walls are taken to scatter every phonon. The values by axis within one grain have the bulk crystal's tunnelling.", "An element's sites are numbered in the order in which the structure lists them.", "The heat capacity and the diffusivity too are the vibrations' alone.", "Wavevectors q are in the reciprocal axes of the conventional cell.", "The remaining notes are on the crystal's structure and ground state.", "In our tests on oxides, the gap in r²SCAN with a U missed measured ones by 0.5 eV on average, and was about as often too wide as too narrow.", "r²SCAN+U can choose the wrong magnetic order, or give one to a crystal that really has none."], "caution": "Some of these results are doubtful; see the notes after them.", "values": {"conductivity_W_per_m_K": 4.1, "conductivity_by_axis_W_per_m_K": {"a": 4.4, "b": 4.0, "c": 3.8}, "isotopically_pure_conductivity_W_per_m_K": 4.1, "conductivity_in_100_nm_grains_W_per_m_K": 3.2, "conductivity_by_axis_within_one_100_nm_grain_W_per_m_K": {"a": 3.6, "b": 3.0, "c": 3.0}, "frequency_below_which_heat_is_carried_in_100_nm_grains_cm-1": {"50%": 95, "90%": 389}, "percent_of_heat_by_the_lowest_three_branches_in_100_nm_grains": 58, "lattice_thermal_diffusivity_mm2_per_s": 1.2, "isochoric_heat_capacity_MJ_per_m3_K": 3.29, "heat_carriers": {"median_free_path_nm": 17, "median_speed_km_per_s": 3.7, "median_lifetime_ps": 4.2, "percent_of_heat_capacity_that_carries_half_the_heat": 0.48}, "frequency_below_which_heat_is_carried_cm-1": {"50%": 74, "90%": 344}, "percent_of_heat_by_frequency_cm-1": {"0 to 50": 28, "50 to 100": 37, "100 to 150": 12, "150 to 200": 4, "200 to 250": 4, "250 to 300": 3, "300 to 350": 2, "350 to 400": 2, "400 to 450": 1, "450 to 500": 1, "over 500": 5}, "percent_of_heat_by_branch": {"1": 32, "2": 18, "3": 18, "4": 3, "5": 4, "6": 1, "7 to 48": 23}, "modes_that_carry_the_most_heat": [{"branch": 1, "at": "q = (0, 1/5, 0)", "equivalent_wavevectors": 2, "frequency_cm-1": 23, "speed_km_per_s": 3.4, "lifetime_ps": 98, "percent_of_heat": 4.9}, {"branch": 1, "at": "q = (1/11, 0, 0)", "equivalent_wavevectors": 2, "frequency_cm-1": 28, "speed_km_per_s": 3.5, "lifetime_ps": 59, "percent_of_heat": 4.2}, {"branch": 1, "at": "q = (0, 1/5, 1/5)", "equivalent_wavevectors": 4, "frequency_cm-1": 35, "speed_km_per_s": 3.7, "lifetime_ps": 34, "percent_of_heat": 3.6}, {"branch": 3, "at": "q = (0, 1/5, 0)", "equivalent_wavevectors": 2, "frequency_cm-1": 56, "speed_km_per_s": 8.1, "lifetime_ps": 11, "percent_of_heat": 3.2}, {"branch": 1, "at": "q = (0, 0, 1/5)", "equivalent_wavevectors": 2, "frequency_cm-1": 26, "speed_km_per_s": 3.9, "lifetime_ps": 49, "percent_of_heat": 3.2}, {"branch": 2, "at": "q = (0, 1/5, 1/5)", "equivalent_wavevectors": 4, "frequency_cm-1": 43, "speed_km_per_s": 4.3, "lifetime_ps": 17, "percent_of_heat": 2.5}, {"branch": 3, "at": "q = (0, 0, 1/5)", "equivalent_wavevectors": 2, "frequency_cm-1": 53, "speed_km_per_s": 7.9, "lifetime_ps": 8.0, "percent_of_heat": 2.1}, {"branch": 2, "at": "q = (1/11, 0, 0)", "equivalent_wavevectors": 2, "frequency_cm-1": 31, "speed_km_per_s": 3.8, "lifetime_ps": 26, "percent_of_heat": 2.1}], "heat_capacity_weighted_anharmonic_linewidth_percent_of_frequency": 7.2, "cubic_forces_at_classical_thermal_displacements_percent_of_harmonic": 20, "four_phonon_percent_of_heat_carrying_phonons_scattering": 16, "tunnelling_percent_of_conductivity": 24}, "structure": {"cell": {"a": 3.738, "b": 9.823, "c": 10.126}, "sites": [["Fe", "4c", 0, 0.1923, 0.25], ["Ti", "8f", 0, 0.1337, 0.5665], ["O", "4c", 0, 0.7934, 0.25], ["O", "8f", 0, 0.0456, 0.1117], ["O", "8f", 0, 0.3138, 0.0583]], "relaxed_in": "r²SCAN+U (U = 2.5 eV on Fe and 1.4 eV on Ti)", "starting_structure": "a calculated one from the Materials Project"}, "ground_state": {"method": "r²SCAN+U", "program": "dft", "energy_above_hull_meV_per_atom": 2, "magnetic_order": "antiferromagnetic"}, "notes_on_the_results": {"notes": ["The forces are those of the antiferromagnetic state that was calculated, at 0 K. Its spins or orbitals then have less symmetry than the crystal, so the fit averages the force constants over their domains, and misses the harmonic forces by 0.2%. Heat that the spins carry is left out, and so is their scattering of phonons. That scattering would lower the lattice's part, above all where the spins are disordered. In our test at 300 K, MnF₂, MnO and MnTe, and NiO and Fe₂O₃ with a U, came out at 0.7 to 1.4 times their measured conductivities, but Cr₂O₃ at 3.4 times.", "The conductivity would be 15% higher without four-phonon scattering, and unchanged in the relaxation-time approximation.", "Our own correction for the longest sound waves, which phono3py's mesh samples poorly, gives 13% of the conductivity.", "Tunnelling isn't calculated again for the mean values without four-phonon scattering, with one isotope of each element and in grains, but is held at 0.96 W/(m K).", "By the fitted force constants, the lowest optical mode at Γ is 102 cm⁻¹, moving the atoms mostly along a, with 64% of its kinetic energy on Ti and 36% on O (23% on O2 and 13% on O3); and the lowest mode of the waves that double the cell, at q = (0, 0, 1/2), is 62 cm⁻¹, moving the atoms mostly along a, with 44% of its kinetic energy on Ti, 34% on O (16% on O2 and 12% on O3) and 22% on Fe.", "At 600 K its phonons are strongly damped. Heat then also shifts their frequencies, which is left out, and can change the value by a third or more.", "A separate calculation of its harmonic spectrum, by frozen waves, found no imaginary mode at its own wavevectors."]}, "run_times": {"this_property": ["Drawing of randomly displaced supercells: 2 s on 4 vCPUs (AMD EPYC).", "r²SCAN+U single point, 50 runs (spin-polarised): from 80 s (96 atoms, 8 k-points) to 5.5 min (160 atoms, 9 k-points) on 16 vCPUs, summing to 2.5 h.", "PBEsol+U single point, 2 runs (32 atoms, 36 k-points, spin-polarised): 23 to 24 s each on 4 vCPUs (AMD EPYC).", "PBEsol+U single point (32 atoms, 120 k-points, spin-polarised): 24 s on 16 vCPUs (AMD EPYC).", "PBEsol+U search for the lowest filling of the orbitals (32 atoms, 8 k-points, spin-polarised, light settings): 73 s on 4 vCPUs (AMD EPYC).", "PBEsol+U relaxation (32 atoms, 36 k-points, spin-polarised, 6 steps): 23 s on 16 vCPUs (AMD EPYC).", "PBEsol+U single point with band energies, 2 runs (32 atoms, 120 k-points, spin-polarised): 14 s (bands at 10 k-points) and 39 s (bands at 77 k-points) on 16 vCPUs (AMD EPYC).", "PBEsol+U DFPT permittivity and Born charges with their ground state (32 atoms, 81 k-points, 160-point k-mesh for the field's response in a reduced basis, spin-polarised): 12 min on 32 vCPUs (AMD EPYC).", "phono3py and FourPhonon, phonon Boltzmann transport with three-phonon scattering and randomly sampled four-phonon processes, after a fit of force constants to given forces (16 atoms, 550 three-phonon q-points): 4.5 min on 16 vCPUs (Intel Xeon).", "Together these used 49 vCPU-hours."]}}